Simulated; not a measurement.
{"material": "amorphous SiO₂/largely crystalline HfO₂ with an oxide layer of 50% Ba and 50% Yb", "family": "dipole layers between amorphous silica and largely crystalline hafnia", "design": {"dopant": "Ba", "codopant": "Yb", "share": 50}, "added_cations_1e14_per_cm2": {"Ba": 3.63, "Yb": 3.63}, "method": "Learned potentials made this structure. NEP89 quenched the two films, and PET-MAD relaxed them, and then, with every mass set to 25 u, melted the middle of the stack at 5000 K, held it at 3200 K for 4.5 ps, cooled it to 1400 K in 9 ps and then to 100 K, and relaxed it. r²SCAN in VASP at 420 eV (PAW, Γ point, dipole correction) then relaxed it for up to 12 steps, towards 0.12 eV/Å. Atoms tagged 0 stayed where the potentials put them, and those tagged 2 moved as one body. A threshold shift is the vacuum step of a blank, which is the same stack with a layer of HfO₂, less this stack's. The learned potential is poor for open 4f shells, so it melted Lu in place of Yb, and only the DFT relaxation tells the two apart. There Yb is trivalent, with its 4f electrons held in the core, so their levels are left out of the gap. Our DFT code has no PAW file of Eu, Gd or Yb with 4f in the core, so VASP calculated these cells. The undoped ones are our DFT code's.", "check_against_measurements": "This method missed its check: for six elements, differences between mean shifts were 0.32 V off, where 0.25 was allowed and predicting no change gives 0.44. That supports a large change's direction, and not its size. The other quantities are unchecked. No measured shift was compared for Ba. No measured shift was compared for Yb.", "limits": "There is no silicon channel, gate metal or fixed charge, and the layer was put at the interface by hand. The potentials have no explicit long-range electrostatics. PET-MAD's energies favour large dipoles more than r²SCAN's do, so it probably exaggerates differences between layers. The slab's free faces can set its gap. The melt's height is fixed by an assumed volume for each oxide, which the added thickness mostly repeats.", "note": "This is one small glass. Its step scatters from glass to glass by 0.6 to 1.2 V, depending on the layer, so only the mean of many is a prediction. A state's shares are of its weight inside VASP's PAW spheres, and another division would give other shares.", "zero_of_the_shifts": "The blank only adds HfO₂ to HfO₂, which should shift nothing, yet its vacuum step lies 0.26 ± 0.05 V from that of the stack with no layer, for an unknown cause. So the zero of these shifts is unsure by about that much, and those from the blank were mostly more negative than the measured ones.", "threshold_shift_of_all_cells_V": {"mean": -0.922, "standard_error": 0.08, "cells": 127, "mean_from_the_stack_with_no_layer": -0.654}, "r2SCAN": {"vacuum_step_hafnia_less_silica_eV": 0.983, "slab_gap_eV": 3.387, "highest_filled_state_shares": {"O": 0.93, "Si": 0.0, "Hf": 0.05, "Yb": 0.02, "Ba": 0.0}, "lowest_empty_state_shares": {"O": 0.56, "Si": 0.38, "Hf": 0.01, "Yb": 0.03, "Ba": 0.02}, "threshold_shift_V": -1.437, "largest_force_left_eV_per_angstrom": 0.115, "dopants": {"Ba": {"effective_coordination_number": 4.68, "oxygen_bond_angstrom": 2.658, "share_of_its_oxygens_on_Si": 0.65, "share_of_its_oxygens_on_Hf": 0.4}, "Yb": {"effective_coordination_number": 5.07, "oxygen_bond_angstrom": 2.195, "share_of_its_oxygens_on_Si": 0.47, "share_of_its_oxygens_on_Hf": 0.53}}, "Si_O_Si_bridges": 43, "oxygens_on_one_Si": 11, "O_O_bonds": 0}, "structure_from_the_learned_potentials": {"cell_angstrom": [10.5, 10.5, 30.0], "elements": "O O Si Si Si O O O Si O O Si O O Si O Si O Si Si O O O O O Si O Si O O O O Si O Si Si O O Si O O O O Si O O O O O O Si O O Si O O O O O O Si O Si O Si Si O O O Si Si O O O O O O O Hf O O Hf O Hf O Hf Hf O Hf O Hf Hf O O Hf O O O Hf O O O O O O Hf O O Hf O O Hf O O Hf O Hf O Hf O Hf Hf Hf O Hf O Hf O O O Hf O O O O O O O O O Hf O O Hf Yb O O O O Ba Yb O O Yb O Ba Ba O Ba Yb O O", "tags": "111000111001100110111010000111100000001000100111101011110011111010111000221111211121221112211211222122211221112111112111122122111212121122111112111111111111111111", "positions_angstrom": [[4.998, 9.196, 10.943], [9.564, 0.832, 10.739], [0.498, 6.413, 11.226], [5.177, 0.056, 7.085], [10.236, 8.836, 7.471], [8.065, 0.122, 8.784], [6.373, 3.221, 15.223], [2.004, 9.726, 10.314], [6.276, 2.534, 11.436], [1.141, 4.42, 7.864], [4.697, 5.555, 5.904], [6.514, 9.174, 16.807], [7.684, 3.196, 11.694], [2.021, 5.082, 5.5], [1.091, 3.98, 6.298], [1.096, 6.26, 9.708], [4.675, 8.816, 12.521], [6.965, 6.523, 7.048], [9.094, 10.067, 9.874], [4.933, 4.661, 9.766], [9.355, 6.464, 11.334], [5.476, 10.496, 8.648], [7.923, 6.982, 9.339], [4.266, 1.364, 6.686], [8.49, 2.088, 7.055], [3.159, 6.142, 6.03], [2.283, 10.496, 5.714], [5.22, 0.116, 10.222], [0.744, 5.132, 12.134], [1.466, 1.751, 10.725], [5.498, 5.606, 10.926], [9.384, 10.019, 6.675], [2.674, 8.983, 6.228], [4.204, 9.258, 6.805], [2.622, 1.268, 6.698], [8.585, 3.684, 6.711], [8.774, 4.814, 7.892], [2.877, 6.382, 7.617], [2.372, 0.726, 9.83], [6.706, 0.15, 6.478], [2.934, 7.616, 5.346], [1.292, 8.655, 7.06], [0.76, 10.401, 12.518], [8.154, 0.487, 7.206], [1.854, 2.555, 6.12], [8.516, 9.034, 10.961], [3.266, 4.771, 9.622], [4.964, 8.95, 17.332], [5.247, 3.184, 10.358], [9.471, 7.399, 7.278], [5.231, 3.457, 14.132], [7.084, 4.106, 6.12], [6.904, 7.377, 11.807], [0.241, 1.274, 11.747], [6.4, 0.956, 10.97], [4.779, 7.223, 12.904], [10.009, 3.853, 5.865], [5.543, 4.683, 8.268], [3.058, 9.125, 12.718], [0.997, 7.82, 11.822], [8.136, 7.457, 10.854], [5.066, 4.896, 13.371], [1.723, 9.244, 11.852], [2.164, 1.002, 8.258], [6.006, 6.107, 12.503], [2.068, 5.464, 8.68], [10.401, 2.456, 12.718], [3.858, 1.007, 10.364], [5.476, 2.388, 12.872], [8.352, 6.4, 7.91], [6.032, 5.204, 6.794], [10.206, 9.215, 9.051], [9.382, 3.311, 23.009], [1.876, 10.171, 22.39], [2.233, 8.25, 16.952], [8.739, 5.163, 17.185], [2.491, 10.401, 19.112], [2.359, 3.325, 18.866], [3.319, 8.572, 22.839], [10.037, 7.526, 15.855], [7.63, 6.776, 19.447], [0.825, 6.783, 17.161], [9.961, 8.655, 24.654], [5.899, 3.683, 21.686], [1.907, 1.576, 24.315], [3.088, 1.535, 22.652], [8.824, 8.512, 19.387], [5.014, 5.72, 21.694], [3.613, 1.737, 19.34], [4.136, 3.353, 22.805], [8.694, 1.392, 22.805], [0.712, 0.031, 20.645], [7.391, 5.686, 13.431], [6.818, 4.727, 23.55], [6.047, 10.484, 21.567], [7.455, 3.3, 18.684], [9.773, 7.005, 22.768], [7.22, 7.718, 24.58], [5.944, 6.591, 23.629], [0.992, 2.236, 16.174], [9.887, 10.146, 22.514], [1.512, 3.527, 22.516], [1.988, 8.623, 24.469], [6.828, 2.046, 22.35], [5.202, 9.255, 20.031], [0.633, 6.898, 24.229], [1.73, 6.787, 22.53], [2.026, 1.73, 20.839], [6.06, 7.428, 20.637], [2.396, 5.044, 20.784], [1.9, 5.002, 24.538], [3.57, 8.585, 18.841], [9.39, 4.338, 14.783], [2.869, 8.165, 20.85], [8.737, 1.714, 19.124], [2.228, 6.683, 18.865], [8.727, 5.215, 22.77], [10.104, 3.444, 18.852], [0.958, 3.508, 20.447], [10.137, 6.902, 18.814], [1.109, 6.85, 20.541], [3.03, 5.148, 22.83], [0.519, 3.36, 24.21], [4.597, 1.337, 21.003], [8.39, 8.514, 23.175], [9.903, 1.394, 24.497], [9.986, 3.533, 16.504], [10.209, 5.173, 20.838], [7.698, 4.436, 21.046], [7.386, 10.308, 23.173], [3.788, 5.137, 19.136], [9.923, 5.185, 24.55], [4.853, 3.607, 19.888], [5.404, 8.363, 22.392], [7.422, 6.818, 22.205], [4.353, 1.924, 17.515], [3.949, 6.738, 23.89], [4.315, 10.495, 23.077], [4.82, 6.843, 19.132], [7.709, 8.912, 20.996], [8.58, 4.967, 19.235], [9.948, 1.75, 20.921], [3.975, 4.984, 17.197], [0.695, 10.244, 24.103], [2.8, 3.317, 16.556], [6.63, 0.171, 16.155], [3.722, 3.171, 14.643], [8.802, 1.857, 17.006], [7.71, 9.133, 17.918], [0.55, 10.304, 16.534], [8.326, 6.33, 15.449], [1.139, 4.911, 16.596], [7.287, 0.84, 20.057], [6.458, 2.164, 17.013], [6.826, 7.887, 15.809], [4.329, 7.043, 15.578], [2.683, 3.578, 12.286], [0.144, 8.605, 20.57], [7.423, 0.412, 13.722], [9.152, 4.339, 12.733], [9.946, 10.44, 18.969], [5.47, 9.678, 13.558]]}, "structure_after_r2SCAN": {"cell_angstrom": [10.5, 10.5, 30.0], "elements": "O O Si Si Si O O O Si O O Si O O Si O Si O Si Si O O O O O Si O Si O O O O Si O Si Si O O Si O O O O Si O O O O O O Si O O Si O O O O O O Si O Si O Si Si O O O Si Si O O O O O O O Hf O O Hf O Hf O Hf Hf O Hf O Hf Hf O O Hf O O O Hf O O O O O O Hf O O Hf O O Hf O O Hf O Hf O Hf O Hf Hf Hf O Hf O Hf O O O Hf O O O O O O O O O Hf O O Hf Yb O O O O Ba Yb O O Yb O Ba Ba O Ba Yb O O", "tags": "111000111001100110111010000111100000001000100111101011110011111010111000221111211121221112211211222122211221112111112111122122111212121122111112111111111111111111", "positions_angstrom": [[4.994, 9.135, 10.902], [9.556, 0.788, 10.746], [0.509, 6.405, 11.238], [5.177, 0.056, 7.085], [10.236, 8.836, 7.471], [8.065, 0.122, 8.784], [6.346, 3.009, 15.18], [2.0, 9.699, 10.293], [6.292, 2.494, 11.376], [1.141, 4.42, 7.864], [4.697, 5.555, 5.904], [6.494, 9.041, 16.769], [7.697, 3.168, 11.625], [2.021, 5.082, 5.5], [1.091, 3.98, 6.298], [1.111, 6.259, 9.716], [4.711, 8.798, 12.506], [6.965, 6.523, 7.048], [9.072, 10.036, 9.883], [4.915, 4.586, 9.759], [9.368, 6.443, 11.321], [5.476, 10.496, 8.648], [7.928, 6.961, 9.334], [4.266, 1.364, 6.686], [8.49, 2.088, 7.055], [3.159, 6.142, 6.03], [2.283, 10.496, 5.714], [5.219, 0.077, 10.231], [0.759, 5.122, 12.143], [1.445, 1.731, 10.702], [5.401, 5.459, 11.009], [9.384, 10.019, 6.675], [2.674, 8.983, 6.228], [4.204, 9.258, 6.805], [2.622, 1.268, 6.698], [8.585, 3.684, 6.711], [8.774, 4.814, 7.892], [2.877, 6.382, 7.617], [2.37, 0.705, 9.832], [6.706, 0.15, 6.478], [2.934, 7.616, 5.346], [1.292, 8.655, 7.06], [0.79, 10.393, 12.508], [8.154, 0.487, 7.206], [1.854, 2.555, 6.12], [8.484, 8.993, 10.951], [3.253, 4.715, 9.586], [4.951, 8.805, 17.298], [5.304, 3.086, 10.22], [9.471, 7.399, 7.278], [5.203, 3.393, 14.128], [7.084, 4.106, 6.12], [6.862, 7.268, 11.747], [0.235, 1.247, 11.738], [6.408, 0.9, 10.977], [4.788, 7.207, 12.906], [10.009, 3.853, 5.865], [5.543, 4.683, 8.268], [3.09, 9.116, 12.695], [0.999, 7.815, 11.83], [8.128, 7.413, 10.859], [5.056, 4.902, 13.505], [1.748, 9.23, 11.844], [2.164, 1.002, 8.258], [5.983, 6.047, 12.539], [2.068, 5.464, 8.68], [10.371, 2.434, 12.692], [3.853, 0.972, 10.378], [5.435, 2.437, 12.779], [8.352, 6.4, 7.91], [6.032, 5.204, 6.794], [10.206, 9.215, 9.051], [9.368, 3.206, 22.924], [1.862, 10.066, 22.305], [2.187, 8.137, 16.898], [8.741, 5.085, 17.148], [2.457, 10.278, 19.064], [2.326, 3.221, 18.799], [3.305, 8.466, 22.754], [10.036, 7.41, 15.802], [7.629, 6.671, 19.419], [0.813, 6.661, 17.115], [9.946, 8.55, 24.568], [5.888, 3.588, 21.622], [1.893, 1.471, 24.23], [3.074, 1.43, 22.567], [8.817, 8.396, 19.337], [5.012, 5.611, 21.628], [3.554, 1.625, 19.297], [4.122, 3.248, 22.72], [8.679, 1.287, 22.719], [0.679, -0.08, 20.591], [7.397, 5.608, 13.391], [6.803, 4.622, 23.464], [6.027, 10.382, 21.477], [7.446, 3.231, 18.627], [9.759, 6.9, 22.683], [7.205, 7.613, 24.495], [5.93, 6.486, 23.543], [0.938, 2.139, 16.115], [9.873, 10.041, 22.429], [1.497, 3.422, 22.43], [1.974, 8.518, 24.384], [6.829, 1.92, 22.183], [5.172, 9.142, 19.962], [0.619, 6.792, 24.144], [1.716, 6.682, 22.445], [1.977, 1.632, 20.768], [6.044, 7.318, 20.574], [2.376, 4.936, 20.711], [1.885, 4.897, 24.453], [3.561, 8.475, 18.805], [9.352, 4.253, 14.756], [2.859, 8.044, 20.776], [8.706, 1.611, 19.069], [2.208, 6.546, 18.792], [8.712, 5.11, 22.685], [10.086, 3.342, 18.789], [0.937, 3.412, 20.382], [10.13, 6.805, 18.758], [1.098, 6.745, 20.473], [3.016, 5.042, 22.744], [0.505, 3.254, 24.124], [4.543, 1.204, 20.934], [8.375, 8.409, 23.09], [9.888, 1.289, 24.412], [9.949, 3.43, 16.478], [10.197, 5.075, 20.766], [7.685, 4.338, 20.976], [7.372, 10.203, 23.088], [3.765, 5.027, 19.079], [9.909, 5.08, 24.465], [4.81, 3.492, 19.84], [5.389, 8.258, 22.306], [7.407, 6.722, 22.132], [4.287, 1.804, 17.474], [3.934, 6.633, 23.805], [4.3, 10.39, 22.992], [4.79, 6.726, 19.096], [7.681, 8.834, 20.914], [8.575, 4.874, 19.189], [9.89, 1.64, 20.851], [3.98, 4.85, 17.146], [0.68, 10.139, 24.018], [2.753, 3.204, 16.527], [6.587, 0.068, 16.188], [3.689, 3.075, 14.602], [8.766, 1.759, 16.954], [7.73, 8.941, 17.829], [0.508, 10.196, 16.515], [8.314, 6.244, 15.435], [1.114, 4.788, 16.555], [7.179, 0.728, 19.839], [6.399, 2.057, 17.059], [6.781, 7.785, 15.726], [4.26, 6.935, 15.567], [2.68, 3.532, 12.295], [0.142, 8.499, 20.501], [7.412, 0.547, 13.86], [9.153, 4.306, 12.706], [9.896, 10.335, 18.933], [5.537, 9.702, 13.475]]}, "run_times": ["melt and quench of 2 cells with the learned potential PET-MAD, 64 runs (162 atoms): 2,030 to 5,521 s each on 4 vCPUs (AMD EPYC, Intel Xeon).", "r²SCAN relaxation in VASP, 128 runs (162 atoms): 865 to 6,816 s each on 16 vCPUs (AMD EPYC, Intel Xeon).", "HSE06 single point in VASP, 4 runs (162 atoms): 1,138 to 2,024 s each on 16 vCPUs (AMD EPYC, Intel Xeon)."]}